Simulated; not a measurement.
{"formula": "MgSnSb2", "space_group": "I-42d", "property": "Seebeck coefficient against doping and temperature", "of": {"carriers": "holes"}, "method": {"name": "Boltzmann equation at a constant relaxation time, on HSE06's bands with spin–orbit coupling, as our own script fitted them to its levels and r²SCAN's", "program": "The DFT code and BoltzTraP2 26.3.1", "known_error": "In our tests on 16 doped crystals with gaps under 1 eV in r²SCAN, it missed 66 measured coefficients by 20 μV/K in the median, and nine in ten by under 70."}, "notes": ["BoltzTraP2 interpolated the bands from 162 k-points that symmetry leaves distinct, and misses further points near the edges by about 5 meV.", "Each mass is that of one parabolic band with as many holes and the same conductivity or Seebeck coefficient. Those are of the holes alone, and count the undoped crystal's own among them.", "The values without an axis are for grains of all orientations side by side.", "While one sign of carrier conducts, the coefficient depends on how the relaxation time changes with energy, and not on its length. The second set of values has scattering in proportion to the density of states, which in doped crystals missed measurements by more, nearly always falling short, and sometimes had the wrong sign.", "The highest power factor is sought among the dopings of 10¹⁷ to 10²¹ per cm³ that give the coefficient the carriers' own sign, and leave the Fermi level within 0.5 eV of the gap.", "Doping only moves the Fermi level in the static crystal's bands, which is crude at 10²¹ per cm³. Phonon drag and polarons are left out, and whether the crystal can be so doped or so heated isn't calculated.", "The remaining notes are on the crystal's structure and ground state.", "Without spin–orbit coupling, a narrow gap in r²SCAN+rVV10 of a compound of Sb, Te, Hg or Tl can be too wide as well as too narrow.", "With spin–orbit coupling a gap in r²SCAN+rVV10 is usually too narrow, so it needn't be nearer the real one than the gap without."], "caution": "Some of these results are doubtful; see the notes after them.", "values": {"net_doping_per_cm3": [1e+18, 1e+19, 1e+20, 1e+21], "seebeck_coefficient_microvolt_per_K": {"300 K": [394, 220, 88, 26], "600 K": [520, 326, 155, 54], "900 K": [539, 389, 206, 79]}, "seebeck_coefficient_with_scattering_by_density_of_states_microvolt_per_K": {"300 K": [272, 118, 47, -3], "600 K": [415, 229, 91, 2], "900 K": [330, 296, 130, 12]}, "seebeck_coefficient_by_axis_microvolt_per_K": {"a": {"300 K": [413, 231, 87, 25], "600 K": [524, 330, 154, 51], "900 K": [537, 390, 205, 76]}, "c": {"300 K": [368, 202, 88, 28], "600 K": [511, 320, 156, 58], "900 K": [544, 389, 209, 85]}}, "conductivity_over_relaxation_time_1e18_per_ohm_m_s": {"300 K": [0.076, 0.71, 6.4, 44], "600 K": [0.066, 0.65, 6.0, 43], "900 K": [0.062, 0.59, 5.6, 41]}, "conductivity_over_relaxation_time_by_axis_1e18_per_ohm_m_s": {"a": {"300 K": [0.068, 0.67, 6.3, 42], "600 K": [0.064, 0.63, 6.0, 41], "900 K": [0.061, 0.58, 5.5, 39]}, "c": {"300 K": [0.092, 0.79, 6.4, 46], "600 K": [0.07, 0.68, 6.1, 46], "900 K": [0.065, 0.61, 5.8, 44]}}, "undoped_seebeck_coefficient_microvolt_per_K": {"600 K": -355, "900 K": -182}, "undoped_seebeck_coefficient_with_scattering_by_density_of_states_microvolt_per_K": {"600 K": -676, "900 K": -403}, "undoped_seebeck_coefficient_by_axis_microvolt_per_K": {"a": {"600 K": -379, "900 K": -208}, "c": {"600 K": -306, "900 K": -126}}, "undoped_conductivity_over_relaxation_time_1e18_per_ohm_m_s": {"600 K": 0.0006, "900 K": 0.022}, "undoped_conductivity_over_relaxation_time_by_axis_1e18_per_ohm_m_s": {"a": {"600 K": 0.00061, "900 K": 0.022}, "c": {"600 K": 0.0006, "900 K": 0.021}}, "undoped_carriers_of_each_sign_per_cm3": {"600 K": 2700000000000000.0, "900 K": 1.4e+17}, "fermi_level_below_the_valence_band_top_eV": {"300 K": [-0.04, 0.03, 0.14, 0.45], "600 K": [-0.16, -0.04, 0.12, 0.44], "900 K": [-0.31, -0.13, 0.08, 0.42]}, "conductivity_mass_in_electron_masses": {"300 K": [0.37, 0.4, 0.44, 0.65], "600 K": [0.43, 0.44, 0.47, 0.66], "900 K": [0.48, 0.48, 0.5, 0.69]}, "seebeck_mass_in_electron_masses": {"300 K": [0.46, 0.53, 0.66, 0.86], "600 K": [0.61, 0.63, 0.69, 0.9], "900 K": [0.69, 0.69, 0.73, 0.92]}, "highest_power_factor_over_relaxation_time_1e10_W_per_m_K2_s": {"300 K": 5.0, "600 K": 15, "900 K": 28}, "doping_at_that_power_factor_per_cm3": {"300 K": 7e+19, "600 K": 2e+20, "900 K": 3e+20}, "seebeck_coefficient_at_that_power_factor_microvolt_per_K": {"300 K": 108, "600 K": 125, "900 K": 127}, "gap_of_these_bands_eV": 0.85}, "structure": {"cell": {"a": 6.538, "c": 12.842}, "sites": [["Mg", "4a", 0, 0, 0], ["Sn", "4b", 0, 0, 0.5], ["Sb", "8d", 0.249, 0.25, 0.125]], "relaxed_in": "r²SCAN+rVV10", "starting_structure": "a calculated one, made by putting other elements into a structure from the Materials Project or the Crystallography Open Database and relaxing it with the learned potential PET-OMat"}, "ground_state": {"method": "r²SCAN+rVV10", "program": "dft", "energy_above_hull_meV_per_atom": 22, "magnetic_order": "none"}, "notes_on_the_results": {"notes": ["The bands are r²SCAN's, corrected by a fit to HSE06's own levels at 36 k-points. Near the edges the fit misses a point that is left out of it by about 2 meV, on average.", "The bands have a gap of 0.85 eV, against a gap of 0.63 eV in r²SCAN with spin–orbit coupling.", "Within 0.3 eV of their top, the valence bands have maxima at Γ (one valley) and at Γ (one valley, 0.06 eV lower).", "The undoped crystal's own electrons and holes change the coefficient by 10 μV/K or more up to 10¹⁸ per cm³ at 900 K, and the second set's often at heavier doping and lower temperature too. Those values hang on the gap, and on giving electrons and holes the same relaxation time.", "The undoped values hang on the gap, and the coefficient above all on the assumption that electrons and holes have the same relaxation time. At 600 K they hold only for a perfect crystal, since a real one's defects can outnumber so few carriers. At 300 K the gap is too wide for the sums to give them."]}, "run_times": {"this_property": ["r²SCAN single point, 2 runs (8 atoms): 6 s (32 k-points) and 10 s (147 k-points) on 4 vCPUs.", "r²SCAN single point with band energies, 2 runs (8 atoms, 75 k-points): 9 s (bands at 3 k-points) and 23 s (bands at 61 k-points) on 4 vCPUs (Intel Xeon 6975P-C).", "r²SCAN+SOC single point with band energies, 5 runs (8 atoms, 75 k-points): from 7 s (bands at 5 k-points) to 46 s (bands at 84 k-points) on 16 vCPUs (AMD EPYC), summing to 2.0 min.", "Gaussian-process model of a hybrid's correction to the bands, 3 runs: 2 s each on 4 vCPUs (AMD EPYC), summing to 6 s.", "HSE06+SOC single point with band energies, 2 runs (8 atoms, 16 k-points, light settings): 3.8 min (bands at 13 k-points) and 4.2 min (bands at 18 k-points) on 16 vCPUs (AMD EPYC).", "BoltzTraP2, band interpolation and Boltzmann transport (8 atoms, 16 bands, 162 irreducible k-points): 11 s on 4 vCPUs (AMD EPYC).", "BoltzTraP2, band interpolation and search for valleys (8 atoms, 16 bands, 162 irreducible k-points): 8 s on 4 vCPUs (AMD EPYC).", "Together these used 2.7 vCPU-hours."]}}